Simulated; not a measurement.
{"formula": "Ag2Al2GeS6", "space_group": "C2/m", "property": "relaxed structure and formation energy", "method": {"name": "r²SCAN", "program": "dft", "known_error": "On compounds other than oxides and halides in our tests, it missed measured formation enthalpies by 0.06 eV per atom and volumes by 1.6% on average. Its competing phases and elements may have used any of our builds. Put on one zero, their energies agreed within 0.13 meV per atom in nine of ten, but about one magnetic run in fifty ended in another state."}, "notes": ["The hull is built from a list of measured and predicted phases of these elements, in the same method. Most of those were relaxed by a learned potential and then loosely by DFT, which in a few left the potential's cell as it was.", "In our tests the cohesive energies of 22 transition metals missed by 0.4 eV per atom on average, and a compound carries its elements' errors in proportion.", "A label such as S1 counts that element's sites, in the structure's order.", "The formation energy is relative to fcc Ag, fcc Al, diamond Ge and orthorhombic S₈.", "Our list of phases has no other structure of this formula, so none was compared.", "r²SCAN puts Cu's and Ag's filled d levels too high, so such a compound's gap is typically 0.6 to 1.1 eV too narrow, and can close."], "values": {"formation_energy_eV_per_atom": -0.675, "energy_above_hull_meV_per_atom": 98, "cohesive_energy_eV_per_atom": 3.81, "band_gap_eV": 1.56, "gap_is_direct": false, "least_direct_gap_eV": 1.75, "density_g_per_cm3": 3.98, "volume_Å3_per_atom": 20.28, "magnetic_order": "none", "dimensions_of_bonding": 3, "is_polar": false, "nearest_neighbours_Å": {"Ag–S": 2.38, "Al–S": 2.39, "Ge–S": 2.4}, "neighbours": {"Ag": "2 S at 2.38 Å (176° apart) [2 more S at 3.45 Å]", "Al": "6 S (2 at 2.39 and 4 at 2.44 Å) [AlS₆ octahedron, angles 85 to 95°]", "Ge": "6 S at 2.40 Å [GeS₆ octahedron, angles 87 to 93°]", "S1": "2 Al at 2.39 Å and 1 Ge at 2.40 Å", "S2": "1 Ag at 2.38 Å, 1 Ge at 2.40 Å and 2 Al at 2.44 Å"}, "shortest_distances_of_other_pairs_Å": {"Ag–Ag": 3.34, "Al–Al": 3.34, "Al–Ge": 3.47, "Ag–Ge": 3.89, "Ag–Al": 3.99}, "lowest_mixture_of_other_formulas": [{"formula": "AgAlS2", "space_group": "I-42d", "share_of_atoms": 0.727, "formation_energy_eV_per_atom": -0.913, "structure_is_from": "the Materials Project"}, {"formula": "GeS2", "space_group": "P2_1/c", "share_of_atoms": 0.273, "formation_energy_eV_per_atom": -0.402, "structure_is_from": "the Materials Project"}], "energy_above_that_mixture_meV_per_atom": 98}, "structure": {"cell": {"a": 6.09, "b": 10.412, "c": 7.04, "beta": 91.56}, "sites": [["Ag", "4g", 0, 0.1602, 0], ["Al", "4h", 0, 0.3396, 0.5], ["Ge", "2c", 0, 0, 0.5], ["S", "4i", 0.3322, 0, 0.6902], ["S", "8j", 0.1578, 0.1677, 0.3129]], "relaxed_in": "r²SCAN", "before_relaxation": {"source": "a calculated one from the Alexandria database", "space_group": "C2/m", "cell": {"a": 6.121, "b": 10.545, "c": 7.408, "beta": 99.47}, "sites": [["Ag", "4g", 0, 0.1652, 0], ["Al", "4h", 0, 0.3422, 0.5], ["Ge", "2c", 0, 0, 0.5], ["S", "4i", 0.3617, 0, 0.684], ["S", "8j", 0.13, 0.1689, 0.3205]]}}, "notes_on_the_results": {"notes": ["DFT reaches this structure both by itself and after a learned potential has taken the relaxation's first steps. No distortion of lower symmetry was looked for, except any that an order of spins or orbitals brings, so the crystal may be unstable against one.", "Through its 6 S, Al shares edges with 3 Al and 3 Ge. Through its 6 S, Ge shares edges with 6 Al. That count leaves out Ag.", "No moments survive from a start with parallel spins.", "The band gap is indirect, from a point near k = (0.31, 0, 0.15) to a point near k = (0.33, 1, −0.24). The least direct gap lies at the zone-boundary point k = (0.5, 0.5, 0). Here k is in the reciprocal axes of the conventional cell."]}, "run_times": {"relaxation_and_ground_state": ["The learned potential PET-MAD, first guess at the structure, which DFT may not use (11 atoms): 18 s on 4 vCPUs (AMD EPYC).", "r²SCAN single point, 3 runs (11 atoms): from 12 s (48 k-points, spin-polarised) to 14 s (180 k-points) on 4 vCPUs (AMD EPYC), summing to 38 s.", "r²SCAN relaxation, 4 runs (11 atoms): from 8 s (48 k-points, 2 steps) to 28 s (48 k-points, 10 steps) on 4 vCPUs (AMD EPYC), summing to 62 s.", "r²SCAN single point with band energies (11 atoms, 48 k-points, bands at 91 k-points): 9 s on 16 vCPUs (AMD EPYC).", "r²SCAN single point with band energies, 2 runs (11 atoms, 48 k-points): 10 s (bands at 45 k-points) and 16 s (bands at 70 k-points) on 4 vCPUs (AMD EPYC).", "Together these used 12 vCPU-minutes."]}}